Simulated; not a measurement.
{"series": "on amorphous SiO₂ with 4.1 OH per nm²: first MCl₃ binds at O–H and loses Cl as HCl; and in this step the grafted group loses Cl as HCl to another O–H", "what_changes": "the central atom M", "about": "These values are gathered from the members' own records, and the series may have further members that aren't given here. A pair of members is compared in the methods that have both. The methods disagree on it if two put it in opposite orders, each by more than any stated margin, and it's otherwise too close to tell if one is within that margin. Signs are counted likewise. A percentage is null where the mean size is within the margin. Agreement between methods doesn't show that they're right.", "quantities": [{"quantity": "the barrier from the lowest earlier minimum on the surface to the saddle, in eV", "methods_and_checks": ["Plane-wave PAW DFT on slabs in the DFT code, with no zero-point terms. A learned potential proposed the structures, r²SCAN+rVV10 converged them, and any other method is a single point on those. This sort of step missed our check against measurements. Against 4 measured apparent activation energies, of silanes with silica's OH and of water with Al–CH₃, with zero-point terms added, r²SCAN+rVV10 was off by 0.27 eV on average (31% of their mean size), and too low in 2. On the same structures the error was 0.26 eV (30%) in HSE06-D3(BJ), 0.28 eV (33%) in rev-vdW-DF2, 0.48 eV (56%) in RPBE. Of 5 differences over 0.3 eV between those cases, r²SCAN+rVV10 had the right sign in 3, and was off by 0.45 eV (55%) on average. One reference was measured in supercritical CO₂, and one is our slope through two measured rates. No barrier of a metal precursor, or on a nitride, was checked. As a rough test of energies, one molecule's ligand exchanges in r²SCAN+rVV10 released this share of a whole cycle's measured heat, which includes the film's condensation: 72% for Al₂O₃. RPBE has no dispersion term, so can put a state that dispersion binds, as it does a large adsorbed molecule, far too high. The methods' agreement is therefore also counted without it. A value “on a cluster” is a hybrid's on the slab, corrected to the named method on a cluster that is cut from it, and so isn't independent of that hybrid's."], "members": [{"member": "Al", "note": "Its own record lists a doubt. Its first exchange was kept to paired silanols, and so may be at another site than that exchange's own record has. It lies at whichever site of one amorphous patch its own search chose, so a difference from another member can be that of their sites.", "r²SCAN+rVV10": 1.35, "CCSD(T) on a cluster": 1.33, "HSE06-D3(BJ)": 1.37, "rev-vdW-DF2": 1.26, "RPBE": 1.24, "ωB97M-V": 1.34}, {"member": "B", "note": "Its first exchange was kept to paired silanols, and so may be at another site than that exchange's own record has. It lies at whichever site of one amorphous patch its own search chose, so a difference from another member can be that of their sites.", "r²SCAN+rVV10": 0.56, "CCSD(T) on a cluster": 0.67, "HSE06-D3(BJ)": 0.6, "rev-vdW-DF2": 0.51, "RPBE": 0.57, "ωB97M-V": 0.64}, {"member": "P", "note": "Its first exchange was kept to paired silanols, and so may be at another site than that exchange's own record has. It lies at whichever site of one amorphous patch its own search chose, so a difference from another member can be that of their sites.", "r²SCAN+rVV10": 1.25, "CCSD(T) on a cluster": 1.48, "HSE06-D3(BJ)": 1.35, "rev-vdW-DF2": 1.03, "RPBE": 0.96, "ωB97M-V": 1.4}, {"member": "Sb", "note": "Its first exchange was kept to paired silanols, and so may be at another site than that exchange's own record has. It lies at whichever site of one amorphous patch its own search chose, so a difference from another member can be that of their sites.", "r²SCAN+rVV10": 0.82, "CCSD(T) on a cluster": 0.95, "HSE06-D3(BJ)": 0.93, "rev-vdW-DF2": 0.83, "RPBE": 0.96, "ωB97M-V": 0.93}], "agreement": {"margin": 0.03, "all methods but CCSD(T) on a cluster and RPBE": {"on_each_member's_sign": {"agree": 4, "disagree": 0}, "on_each_pair's_order": {"agree": 5, "disagree": 1}}, "all methods": {"on_each_member's_sign": {"agree": 4, "disagree": 0}, "on_each_pair's_order": {"agree": 4, "disagree": 1, "too_close_to_tell": 1}}, "HSE06-D3(BJ) against r²SCAN+rVV10": {"on_each_member's_sign": {"agree": 4, "disagree": 0}, "on_each_pair's_order": {"agree": 5, "disagree": 0, "too_close_to_tell": 1}, "mean_difference": 0.0675, "mean_absolute_difference_as_percent_of_the_mean_size": 6.8, "mean_absolute_difference_in_changes_between_members_as_percent_of_their_mean_size": 11.8}, "rev-vdW-DF2 against r²SCAN+rVV10": {"on_each_member's_sign": {"agree": 4, "disagree": 0}, "on_each_pair's_order": {"agree": 6, "disagree": 0}, "mean_difference": -0.0875, "mean_absolute_difference_as_percent_of_the_mean_size": 9.3, "mean_absolute_difference_in_changes_between_members_as_percent_of_their_mean_size": 26.1}, "ωB97M-V against r²SCAN+rVV10": {"on_each_member's_sign": {"agree": 4, "disagree": 0}, "on_each_pair's_order": {"agree": 5, "disagree": 1}, "mean_difference": 0.0825, "mean_absolute_difference_as_percent_of_the_mean_size": 8.8, "mean_absolute_difference_in_changes_between_members_as_percent_of_their_mean_size": 18.2}, "CCSD(T) on a cluster against r²SCAN+rVV10": {"on_each_member's_sign": {"agree": 4, "disagree": 0}, "on_each_pair's_order": {"agree": 5, "disagree": 1}, "mean_difference": 0.112, "mean_absolute_difference_as_percent_of_the_mean_size": 12.3, "mean_absolute_difference_in_changes_between_members_as_percent_of_their_mean_size": 27.5}, "RPBE against r²SCAN+rVV10": {"on_each_member's_sign": {"agree": 4, "disagree": 0}, "on_each_pair's_order": {"agree": 5, "disagree": 0, "too_close_to_tell": 1}, "mean_difference": -0.0625, "mean_absolute_difference_as_percent_of_the_mean_size": 13.8, "mean_absolute_difference_in_changes_between_members_as_percent_of_their_mean_size": 50.4}}}, {"quantity": "the largest rise on the whole way from the reactants to the products, any desorption included, in eV", "methods_and_checks": ["Plane-wave PAW DFT on slabs in the DFT code, with no zero-point terms. A learned potential proposed the structures, r²SCAN+rVV10 converged them, and any other method is a single point on those. This sort of step missed our check against measurements. Against 4 measured apparent activation energies, of silanes with silica's OH and of water with Al–CH₃, with zero-point terms added, r²SCAN+rVV10 was off by 0.27 eV on average (31% of their mean size), and too low in 2. On the same structures the error was 0.26 eV (30%) in HSE06-D3(BJ), 0.28 eV (33%) in rev-vdW-DF2, 0.48 eV (56%) in RPBE. Of 5 differences over 0.3 eV between those cases, r²SCAN+rVV10 had the right sign in 3, and was off by 0.45 eV (55%) on average. One reference was measured in supercritical CO₂, and one is our slope through two measured rates. No barrier of a metal precursor, or on a nitride, was checked. As a rough test of energies, one molecule's ligand exchanges in r²SCAN+rVV10 released this share of a whole cycle's measured heat, which includes the film's condensation: 72% for Al₂O₃. RPBE has no dispersion term, so can put a state that dispersion binds, as it does a large adsorbed molecule, far too high. The methods' agreement is therefore also counted without it. A value “on a cluster” is a hybrid's on the slab, corrected to the named method on a cluster that is cut from it, and so isn't independent of that hybrid's."], "members": [{"member": "Al", "note": "Its own record lists a doubt. Its first exchange was kept to paired silanols, and so may be at another site than that exchange's own record has. It lies at whichever site of one amorphous patch its own search chose, so a difference from another member can be that of their sites.", "r²SCAN+rVV10": 1.88, "CCSD(T) on a cluster": 1.78, "HSE06-D3(BJ)": 1.88, "rev-vdW-DF2": 1.7, "RPBE": 1.41, "ωB97M-V": 1.8}, {"member": "B", "note": "Its first exchange was kept to paired silanols, and so may be at another site than that exchange's own record has. It lies at whichever site of one amorphous patch its own search chose, so a difference from another member can be that of their sites.", "r²SCAN+rVV10": 0.56, "CCSD(T) on a cluster": 0.67, "HSE06-D3(BJ)": 0.6, "rev-vdW-DF2": 0.51, "RPBE": 0.57, "ωB97M-V": 0.64}, {"member": "P", "note": "Its first exchange was kept to paired silanols, and so may be at another site than that exchange's own record has. It lies at whichever site of one amorphous patch its own search chose, so a difference from another member can be that of their sites.", "r²SCAN+rVV10": 1.25, "CCSD(T) on a cluster": 1.48, "HSE06-D3(BJ)": 1.35, "rev-vdW-DF2": 1.03, "RPBE": 0.96, "ωB97M-V": 1.4}, {"member": "Sb", "note": "Its first exchange was kept to paired silanols, and so may be at another site than that exchange's own record has. It lies at whichever site of one amorphous patch its own search chose, so a difference from another member can be that of their sites.", "r²SCAN+rVV10": 0.82, "CCSD(T) on a cluster": 0.95, "HSE06-D3(BJ)": 0.93, "rev-vdW-DF2": 0.83, "RPBE": 0.96, "ωB97M-V": 0.93}], "agreement": {"margin": 0.03, "all methods but CCSD(T) on a cluster and RPBE": {"on_each_member's_sign": {"agree": 4, "disagree": 0}, "on_each_pair's_order": {"agree": 6, "disagree": 0}}, "all methods": {"on_each_member's_sign": {"agree": 4, "disagree": 0}, "on_each_pair's_order": {"agree": 5, "disagree": 0, "too_close_to_tell": 1}}, "HSE06-D3(BJ) against r²SCAN+rVV10": {"on_each_member's_sign": {"agree": 4, "disagree": 0}, "on_each_pair's_order": {"agree": 6, "disagree": 0}, "mean_difference": 0.0625, "mean_absolute_difference_as_percent_of_the_mean_size": 5.5, "mean_absolute_difference_in_changes_between_members_as_percent_of_their_mean_size": 8.9}, "rev-vdW-DF2 against r²SCAN+rVV10": {"on_each_member's_sign": {"agree": 4, "disagree": 0}, "on_each_pair's_order": {"agree": 6, "disagree": 0}, "mean_difference": -0.11, "mean_absolute_difference_as_percent_of_the_mean_size": 10.2, "mean_absolute_difference_in_changes_between_members_as_percent_of_their_mean_size": 18.7}, "ωB97M-V against r²SCAN+rVV10": {"on_each_member's_sign": {"agree": 4, "disagree": 0}, "on_each_pair's_order": {"agree": 6, "disagree": 0}, "mean_difference": 0.065, "mean_absolute_difference_as_percent_of_the_mean_size": 9.3, "mean_absolute_difference_in_changes_between_members_as_percent_of_their_mean_size": 16.4}, "CCSD(T) on a cluster against r²SCAN+rVV10": {"on_each_member's_sign": {"agree": 4, "disagree": 0}, "on_each_pair's_order": {"agree": 6, "disagree": 0}, "mean_difference": 0.0925, "mean_absolute_difference_as_percent_of_the_mean_size": 12.6, "mean_absolute_difference_in_changes_between_members_as_percent_of_their_mean_size": 23.0}, "RPBE against r²SCAN+rVV10": {"on_each_member's_sign": {"agree": 4, "disagree": 0}, "on_each_pair's_order": {"agree": 5, "disagree": 0, "too_close_to_tell": 1}, "mean_difference": -0.153, "mean_absolute_difference_as_percent_of_the_mean_size": 20.2, "mean_absolute_difference_in_changes_between_members_as_percent_of_their_mean_size": 48.5}}}, {"quantity": "the reaction energy, in eV", "methods_and_checks": ["Plane-wave PAW DFT on slabs in the DFT code, with no zero-point terms. A learned potential proposed the structures, r²SCAN+rVV10 converged them, and any other method is a single point on those. This sort of step missed our check against measurements. Against 4 measured apparent activation energies, of silanes with silica's OH and of water with Al–CH₃, with zero-point terms added, r²SCAN+rVV10 was off by 0.27 eV on average (31% of their mean size), and too low in 2. On the same structures the error was 0.26 eV (30%) in HSE06-D3(BJ), 0.28 eV (33%) in rev-vdW-DF2, 0.48 eV (56%) in RPBE. Of 5 differences over 0.3 eV between those cases, r²SCAN+rVV10 had the right sign in 3, and was off by 0.45 eV (55%) on average. One reference was measured in supercritical CO₂, and one is our slope through two measured rates. No barrier of a metal precursor, or on a nitride, was checked. As a rough test of energies, one molecule's ligand exchanges in r²SCAN+rVV10 released this share of a whole cycle's measured heat, which includes the film's condensation: 72% for Al₂O₃. RPBE has no dispersion term, so can put a state that dispersion binds, as it does a large adsorbed molecule, far too high. The methods' agreement is therefore also counted without it. A value “on a cluster” is a hybrid's on the slab, corrected to the named method on a cluster that is cut from it, and so isn't independent of that hybrid's."], "members": [{"member": "Al", "note": "Its own record lists a doubt. Its first exchange was kept to paired silanols, and so may be at another site than that exchange's own record has. It lies at whichever site of one amorphous patch its own search chose, so a difference from another member can be that of their sites.", "r²SCAN+rVV10": 1.45, "HSE06-D3(BJ)": 1.52, "rev-vdW-DF2": 1.37, "RPBE": 1.29, "ωB97M-V": 1.35}, {"member": "B", "note": "Its first exchange was kept to paired silanols, and so may be at another site than that exchange's own record has. It lies at whichever site of one amorphous patch its own search chose, so a difference from another member can be that of their sites.", "r²SCAN+rVV10": -0.03, "CCSD(T) on a cluster": -0.13, "HSE06-D3(BJ)": -0.03, "rev-vdW-DF2": -0.12, "RPBE": -0.55, "ωB97M-V": -0.08}, {"member": "P", "note": "In RPBE another of its products lies lower. Its first exchange was kept to paired silanols, and so may be at another site than that exchange's own record has. It lies at whichever site of one amorphous patch its own search chose, so a difference from another member can be that of their sites.", "r²SCAN+rVV10": 0.32, "HSE06-D3(BJ)": 0.36, "rev-vdW-DF2": 0.33, "RPBE": 0.09, "ωB97M-V": 0.2}, {"member": "Sb", "note": "Its first exchange was kept to paired silanols, and so may be at another site than that exchange's own record has. It lies at whichever site of one amorphous patch its own search chose, so a difference from another member can be that of their sites.", "r²SCAN+rVV10": 0.81, "CCSD(T) on a cluster": 0.71, "HSE06-D3(BJ)": 0.87, "rev-vdW-DF2": 0.8, "RPBE": 0.59, "ωB97M-V": 0.73}], "agreement": {"margin": 0.03, "all methods but RPBE and CCSD(T) on a cluster": {"on_each_member's_sign": {"agree": 3, "disagree": 0, "too_close_to_tell": 1}, "on_each_pair's_order": {"agree": 6, "disagree": 0}}, "all methods": {"on_each_member's_sign": {"agree": 3, "disagree": 0, "too_close_to_tell": 1}, "on_each_pair's_order": {"agree": 6, "disagree": 0}}, "HSE06-D3(BJ) against r²SCAN+rVV10": {"on_each_member's_sign": {"agree": 3, "disagree": 0, "too_close_to_tell": 1}, "on_each_pair's_order": {"agree": 6, "disagree": 0}, "mean_difference": 0.0425, "mean_absolute_difference_as_percent_of_the_mean_size": 6.5, "mean_absolute_difference_in_changes_between_members_as_percent_of_their_mean_size": 4.7}, "rev-vdW-DF2 against r²SCAN+rVV10": {"on_each_member's_sign": {"agree": 3, "disagree": 0, "too_close_to_tell": 1}, "on_each_pair's_order": {"agree": 6, "disagree": 0}, "mean_difference": -0.0425, "mean_absolute_difference_as_percent_of_the_mean_size": 7.3, "mean_absolute_difference_in_changes_between_members_as_percent_of_their_mean_size": 7.5}, "ωB97M-V against r²SCAN+rVV10": {"on_each_member's_sign": {"agree": 3, "disagree": 0, "too_close_to_tell": 1}, "on_each_pair's_order": {"agree": 6, "disagree": 0}, "mean_difference": -0.0875, "mean_absolute_difference_as_percent_of_the_mean_size": 13.4, "mean_absolute_difference_in_changes_between_members_as_percent_of_their_mean_size": 4.7}, "RPBE against r²SCAN+rVV10": {"on_each_member's_sign": {"agree": 3, "disagree": 0, "too_close_to_tell": 1}, "on_each_pair's_order": {"agree": 6, "disagree": 0}, "mean_difference": -0.283, "mean_absolute_difference_as_percent_of_the_mean_size": 43.3, "mean_absolute_difference_in_changes_between_members_as_percent_of_their_mean_size": 22.1}, "CCSD(T) on a cluster against r²SCAN+rVV10": {"on_each_member's_sign": {"agree": 1, "disagree": 0, "too_close_to_tell": 1}, "on_each_pair's_order": {"agree": 1, "disagree": 0}, "mean_difference": -0.1, "mean_absolute_difference_as_percent_of_the_mean_size": 23.8, "mean_absolute_difference_in_changes_between_members_as_percent_of_their_mean_size": 0.0}}}]}